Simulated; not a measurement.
{"formula": "In2Mo15Se19", "space_group": "R-3c", "property": "band gap", "method": {"name": "HSE06, without phonons or spin–orbit coupling", "program": "dft", "known_error": "In our tests HSE06 closed several narrow gaps, of up to 0.3 eV, and an optical one of 0.75 eV. A zero can also be false where the real crystal has a lower symmetry."}, "notes": ["The calculation keeps the crystal's symmetry, so it could miss a gap that needs orbitals or charges to order, or atoms to pair."], "values": {"band_gap_eV": 0.0, "band_gap_with_spin_orbit_eV": null}, "measured": ["Measured: band gap 0 eV (rhombohedral In2Mo15Se19 type, a metal, no gap)."], "structure": {"cell": {"a": 9.794, "c": 58.582}, "sites": [["In", "12c", 0, 0, 0.111], ["Mo", "18e", 0.1573, 0, 0.25], ["Mo", "36f", 0.011, 0.1591, 0.7113], ["Mo", "36f", 0.0164, 0.1641, 0.9809], ["Se", "12c", 0, 0, 0.0538], ["Se", "12c", 0, 0, 0.1765], ["Se", "18e", 0.6935, 0, 0.25], ["Se", "36f", 0.0119, 0.3774, 0.6833], ["Se", "36f", 0.0115, 0.3725, 0.9522]], "relaxed_in": "r²SCAN", "starting_structure": "a measured one from the Crystallography Open Database"}, "ground_state": {"method": "r²SCAN", "program": "dft", "energy_above_hull_meV_per_atom": 23, "band_gap_eV": 0.0, "magnetic_order": "none"}, "notes_on_the_results": {"notes": ["HSE06 with spin–orbit coupling wasn't run, since so plain a metal would have no gap with it either."]}, "run_times": {"this_property": ["HSE06 single point with band energies (72 atoms, 4 k-points, bands at 3 k-points): 2.3 min on 32 vCPUs (Intel Xeon).", "HSE06 single point (72 atoms, 4 k-points): 30 s on 32 vCPUs (AMD EPYC).", "Together these used 89 vCPU-minutes."]}}